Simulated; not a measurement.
{"fragment": "cyclo[C(CC)CCC(CH3)(O)CHCH]", "formula": "C9H5O", "face": "Ru(10-11)", "about": "Part of a network of reactions for the thermal atomic layer deposition of Ru on itself. The slab was cut from the crystal at rev-vdW-DF2's lattice (a = 2.711, c = 4.276 Å), and is 6.5 Å thick, with its lowest 50% of atoms held. In rev-vdW-DF2 its surface energy is 10% above that of the lowest face that was tried, (0001). In rev-vdW-DF2's tests of this slab with Cl, CO and an adatom, a finer k-mesh than the energies' moved an energy of adsorption by up to 0.02 eV (1.0%), a wider cell (where the site was the same) by 0.008 eV (0.4%), and more held layers by 0.09 eV (4.8%), where the percentages are of those energies' mean size.", "method": "Plane-wave PAW DFT. rev-vdW-DF2 made the structures and vibrations, from starts that learned potentials proposed, and r²SCAN+rVV10, optB88-vdW and RPBE are single points on those structures. optB88-vdW is close kin to rev-vdW-DF2, so their agreement shows little, and RPBE has no dispersion, so it binds large fragments too weakly. A star marks what is adsorbed. Each fragment is alone in its cell on a clean face, where a film that grows is crowded and rough. Energies are electronic, with no zero-point energy unless they say so. The slab is Ru96, with its lowest 48 atoms held, in a cell of 1.59 nm² by 25 Å, with a dipole correction. Its k-mesh is 2×2 shifted for structures and 2×2 shifted for energies, which are extrapolated from a Gaussian smearing of 0.2 eV. Each energy had a search for lower electronic states. rev-vdW-DF2's also tested for a magnet, and the other methods have spin only where it found one. Free molecules and solids were relaxed in rev-vdW-DF2 too, in cells and meshes of their own, and each method has one cutoff for them and the slab. Atoms count as bonded within 1.22 times the sum of their covalent radii plus 0.1 Å, and hollows of different stacking aren't told apart. Wavenumbers are with the slab held still, so by the reduced mass the stretch of a bond to one of its atoms is too low, by up to about half where that atom is much the lighter.", "search": "The learned potential PET-MAD relaxed 112 starts, which were made by docking it at random sites. It then tried 96 changes to the lowest. Another learned potential relaxed 144 more starts. DFT relaxed 4 of the proposed structures.", "known_errors": ["Against 9 binding energies of H, O and small molecules on Ru, Rh and Ir, derived from measurements, the mean absolute error was 0.33 eV (29% of the mean size) in rev-vdW-DF2, 0.49 (43%) in r²SCAN+rVV10, 0.33 (29%) in optB88-vdW and 0.29 (25%) in RPBE. In rev-vdW-DF2, all of them were too strong. RPBE's error is mostly that of NH₃ and two alkanes, which it binds too weakly or not at all. In rev-vdW-DF2, 7 differences between them of over 0.2 eV (0.61 on average) were 25% off, and 100% had the right sign. So rev-vdW-DF2 missed our pass mark (0.2 eV and 25%, with differences under 50% off and 85% right in sign). Trends between faces are barely tested. No measured case had a halogen, a precursor or a large ligand, or was on Mo or a compound.", "A random 75 early fragments were searched again, about three times as hard and from another seed. In rev-vdW-DF2 that found a state over 0.1 eV lower (3% of a mean formation energy) in 6 of them, by at most 0.8 eV. The larger ones among them had had about 50 to 65 starts on PET-MAD, where later ones have 112."], "first_starts_that_became_something_else_on_PET-MAD": {"CH3C(O)CCC(CC)CHCH*": 12, "[C][C][C]1[C][C][C]2([CH3])[O][CH]2[CH]1*": 5, "cyclo[C(CC)CCC(CH3)(O)CCH]* + H*": 3, "CH3C(O)CHCHC(CC)CC*": 3, "others": 12}, "formation_energy_eV": {"reaction": "9 CH4(g) + H2O(g) → cyclo[C(CC)CCC(CH3)(O)CHCH]* + 16.5 H2(g)", "rev-vdW-DF2": 9.09, "r²SCAN+rVV10": 10.19, "optB88-vdW": 9.33, "RPBE": 12.68, "range": "3.59 eV, 35% of their mean size (1.10 eV without RPBE)", "signs": "agree"}, "in_rev-vdW-DF2": {"bonded": "C to 4 Ru; C to 2 Ru (×3); C to 1 Ru (×3); O to 2 Ru", "bonds_to_the_slab_Å": {"C1–Ru(s)": [2.16, 2.19, 2.21, 2.22], "C2–Ru(s)": [2.09, 2.12], "C3–Ru(s)": [2.1], "C4–Ru(s)": [2.09, 2.29], "C5–Ru(s)": [2.04, 2.2], "O11–Ru(s)": [2.03, 2.27], "C12–Ru(s)": [2.27], "C14–Ru(s)": [2.52]}, "own_bonds_Å": {"C1–C2": 1.41, "C2–C3": 1.5, "C3–C4": 1.5, "C4–C5": 1.44, "C5–C6": 1.53, "C6–C7": 1.52, "C6–O11": 1.47, "C6–C12": 1.55, "C3–C14": 1.47, "C12–C14": 1.44}, "bader_charge_e": -1.9, "bader_charges_e": {"C1": -0.49, "C2": -0.28, "C3": -0.07, "C4": -0.25, "C5": -0.3, "C6": 0.46, "C7": 0.03, "O11": -0.94, "C12": -0.13, "C14": -0.1}, "work_function_eV": {"clean": 5.2, "with_it": 4.83}, "d_band_centre_of_the_bonded_atoms_when_clean_eV": -1.38, "largest_move_of_a_slab_atom_Å": 0.2, "wavenumbers_cm-1": "131 165 212 220 232 253 285 352 356 388 416 443 455 484 521 557 562 574 627 670 686 722 775 778 856 882 918 1001 1027 1046 1086 1141 1155 1198 1250 1303 1344 1346 1424 1430 2944 3009 3016 3022 3072", "poses_and_their_eV_above_it_on_the_structures_mesh": [["C to 4 Ru; C to 2 Ru (×3); C to 1 Ru (×3); O to 2 Ru", 0.0], ["C to 3 Ru; C to 2 Ru (×3); C to 1 Ru (×3); O to 3 Ru", 0.14], ["C to 3 Ru; C to 2 Ru (×3); O to 1 Ru", 0.27], ["C to 3 Ru; C to 1 Ru; C to 2 Ru (×2); O to 2 Ru", 0.28]], "structure_Å": "C1 0.00 0.00 0.97; C2 -0.90 0.89 1.57; C3 -0.83 2.36 1.87; C4 -1.90 3.26 1.35; C5 -1.81 4.69 1.42; C6 -0.67 5.39 2.19; C7 -1.07 5.75 3.62; H8 -1.92 6.44 3.60; H9 -1.35 4.84 4.17; H10 -0.22 6.24 4.13; O11 -0.30 6.65 1.53; C12 0.57 4.46 2.15; H13 1.42 4.87 2.71; C14 0.44 3.03 2.18; H15 1.25 2.43 2.60; Ru(s) 1.80 0.17 -0.22; Ru(s) 0.11 -1.89 -0.17; Ru(s) -2.00 -0.17 0.10; Ru(s) -0.17 1.95 -0.08; Ru(s) -1.11 4.39 -0.47; Ru(s) -2.85 2.34 -0.27; Ru(s) -3.10 5.95 0.16; Ru(s) 0.65 6.47 -0.26; Ru(s) -1.35 8.11 0.15; Ru(s) 1.49 4.02 0.13"}, "run_times": ["a search for a fragment's poses with the learned potential PET-MAD (111 atoms): 644 s on 16 vCPUs (AMD EPYC).", "relaxations with a learned potential, and not DFT (111 atoms): 29 s on one shared H100.", "rev-vdW-DF2 relaxation of a slab, 5 runs (96 to 111 atoms): 107 to 806 s each on 16 vCPUs (AMD EPYC, Intel Xeon).", "rev-vdW-DF2 single point on a slab, with a search for lower electronic states, 3 runs (96 to 111 atoms): 45 to 663 s each on 16 vCPUs (AMD EPYC, Intel Xeon).", "r²SCAN+rVV10 single point on a slab, with a search for lower electronic states, 2 runs (96 to 111 atoms): 422 to 491 s each on 16 vCPUs (Intel Xeon).", "optB88-vdW single point on a slab, with a search for lower electronic states, 2 runs (96 to 111 atoms): 58 to 344 s each on 16 vCPUs (AMD EPYC, Intel Xeon).", "RPBE single point on a slab, with a search for lower electronic states, 2 runs (96 to 111 atoms): 39 to 58 s each on 16 vCPUs (AMD EPYC).", "rev-vdW-DF2 force constants of an adsorbate by finite differences in the DFT code, 3 runs (111 atoms): 1,146 to 2,323 s each on 16 vCPUs (Intel Xeon)."]}